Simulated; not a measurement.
{"property": "hyperfine couplings of a paramagnetic defect, as ESR and ENDOR would see them", "host": "silicon", "formula": "Si", "defect": "Ge on a site of Si next to Zn on a site of Si", "symbol": "Ge_Si–Zn_Si", "charge": 0, "spin_S": "1", "method": "Every coupling is calculated by DFT, and not measured, in the plane-wave PAW program VASP 6.6.1 (a patched build), with the tensors as in Szász, Hornos, Marsman and Gali (Phys. Rev. B 88, 075202). Each is under its method's name: the screened hybrid HSE06; DD-PBE0, an unscreened hybrid with a share of 1/ε∞ = 0.089 of exact exchange (with ε∞ from HSE06 in our DFT code); the meta-GGA r²SCAN; or the GGA PBEsol. With less exact exchange a trapped carrier tends to spread further. The cell has 216 sites, on r²SCAN's lattice from our DFT code, with the Γ point alone, a cutoff of 400 eV and the PAW files Ge_GW, Si_GW and Zn_GW. The starting structure and the spin came from an earlier search over sites, shapes and spins, in r²SCAN and HSE06 in our DFT code. That state was first relaxed more tightly in HSE06 in that program. HSE06 relaxed it at that spin, aiming at forces under 0.05 eV/Å. Each method was then made self-consistent at that one structure and spin, from HSE06's orbitals. To show the one k-point's error, which is probably smaller in the hybrids, PBEsol was also run on a 2×2×2 Monkhorst–Pack mesh. It leaves out the frozen core's polarisation at Ge, Si and Zn. No quadrupole coupling is given for Ge, as the field gradient there depends too much on the PAW file or on spin–orbit coupling. No zero-field splitting is given, since this method can't give one for spins on heavier atoms or on separate anions. The calculation is scalar-relativistic, with no spin–orbit coupling, and so has no g shift and no orbital term. It has no vibrations either. Nuclear spins, moments and abundances are from EasySpin's table, after Stone (IAEA INDC(NDS)-0658 and 0650). For Zn the quadrupole moment is from Stone's later table (INDC(NDS)-0833).", "lab_check": "For nuclei other than transition-metal guests' own, the method passed its check against 73 measured couplings of 45 centres: HSE06's median error in a coupling's size was 7%, with 65 within 30%. DD-PBE0's was 7%, r²SCAN's 10% and PBEsol's 19%. HSE06's median error in 16 measured quadrupole couplings' sizes was 8%, and 58 of 71 centres had the point group of their source's model. Signs weren't checked, and many of the measured values were read from abstracts or from others' tables. Another 8 measured centres have no finished calculation.", "known_error": "In tests in HSE06 on a few centres, the largest coupling of the atom with the most spin changed by up to 7% in a cell twice as large (5 centres, in SiC, AlN, Si₃N₄ and HfO₂), by up to 3% with a higher cutoff and finer grids (9 centres), and by under 1% when relaxed further (10). In the first two of those tests, weaker couplings changed by up to 11% and 6%. All of those were at the Γ point. For five more centres in smaller cells of InGaZnO₄, In₂O₃ and ZnO, three of them at a mean-value point, the higher cutoff and finer grids changed none by over 4%. In narrower gaps the spin reaches further, and the errors are larger: for Se⁺ in Si, in PBEsol, 512 sites on a mesh changed the nearest Si's coupling by about 20%, and a weaker one by over a factor of two. Each PAW file was tested on a few small radicals or free ions, against all-electron X2C in PySCF in the same functional, with the coupling's operator by our own code. Each isotope below has VASP's error in a for the worst test with s-like spin, and for the worst with pure p or d spin, whose a comes from polarisation alone, where there was such a test. Those errors are percentages of the all-electron HSE06 value, and a positive one lies on the side away from zero. With p or d spin, much of r²SCAN's and PBEsol's difference from HSE06 in a is this error in the core's treatment, so b and the atoms' spins compare the functionals more fairly. The field gradients weren't tested in that way. Quadrupole couplings of B, Zn, Ga, Ge and In may be somewhat off. Searching 61 defects again, with three times the random moves, found a lower state at 7 of their 183 stable charges (4%).", "definitions": "Couplings are for H = S·A·I, with the state's whole spin S, and include the sign of the isotope's magnetic moment. The isotropic part a is the contact term. The axial part b is half of the dipolar principal value of largest size, so an axial tensor has a + 2b along its axis and a − b across it. At g = 2, 28.0 MHz splits a line by 1 mT. Vzz is the electric field gradient's principal value of largest size, and η is |Vxx − Vyy|/|Vzz|. In the methods other than HSE06, b and Vzz are from the principal values whose axes lie nearest to HSE06's. An atom's spin is the net spin, in electrons, of all the space that is nearer to it than to any other atom, so a vacancy's is shared among its neighbours. The parts by angular momentum are those within its PAW sphere, which misses much of a diffuse orbital and can take in some of a neighbour's. Places are in Å from the defect's middle. They and the axes are in the Cartesian frame of the primitive cell below. A small v is a vacancy.", "notes": ["Another state, with S = 0, was relaxed too, and in HSE06 lies 0.05 eV above this one, which is too close to tell which is the ground state.", "In HSE06 12% of the net spin lies on the half of the cell's atoms that are furthest from the defect and from its main spins, so its couplings probably depend on the cell's size.", "In PBEsol on the mesh a level is partly filled, or a filled one lies above an empty one, so there the state isn't a gapped ground state at this spin.", "In PBEsol the largest coupling of the atom with the most spin differs between the one k-point and the mesh by 23% of the larger, so the other methods' values may be rough too.", "The energy changes little in HSE06 as the spin is shared otherwise among its atoms, so a real centre may share it otherwise, or show an average."], "structure_in_HSE06": {"in_words": "One Zn lies on a 4-fold site of Si, with 3 Si at 2.36 to 2.48 Å and 1 Ge at 2.53 Å. One Ge lies on a 4-fold site of Si, with 3 Si at 2.38 to 2.39 Å and 1 Zn at 2.53 Å. Those two atoms are 2.53 Å apart.", "atoms_as_element_x_y_z_spin": ["Zn 0.71 0.76 0.71 0.25", "Ge -0.71 -0.76 -0.71 0.30", "Si 2.11 1.99 -0.74 0.08", "Si -0.74 1.99 2.11 0.08", "Si 0.72 -2.10 -2.07 0.03", "Si -2.07 -2.10 0.72 0.03", "Si -2.06 0.68 -2.06 0.04", "Si 2.09 -0.77 2.09 0.28"]}, "spin_on_all_atoms_by_element": {"HSE06": {"Ge": 0.29, "Si": 1.46, "Zn": 0.25}, "DD-PBE0": {"Ge": 0.25, "Si": 1.54, "Zn": 0.21}, "r²SCAN": {"Ge": 0.25, "Si": 1.54, "Zn": 0.21}, "PBEsol": {"Ge": 0.2, "Si": 1.62, "Zn": 0.18}, "PBEsol on the mesh": {"Ge": 0.17, "Si": 1.64, "Zn": 0.19}}, "isotopes": {"⁷³Ge": {"I": "9/2", "γ/2π_MHz/T": -1.49, "Q_barn": -0.19, "natural_abundance_percent": 7.73, "tests_on_radicals": {"with s-like spin": {"all_electron_a_in_HSE06_MHz": -209, "VASP's_error_percent": {"HSE06": 1, "r²SCAN": -2, "PBEsol": 1}}, "with pure p spin": {"all_electron_a_in_HSE06_MHz": -60.2, "VASP's_error_percent": {"HSE06": -3, "r²SCAN": -14, "PBEsol": 0}}, "VASP's_error_in_b_in_HSE06_percent": 1}}, "⁶⁷Zn": {"I": "5/2", "γ/2π_MHz/T": 2.669, "Q_barn": 0.122, "natural_abundance_percent": 4.1, "tests_on_radicals": {"with s-like spin": {"all_electron_a_in_HSE06_MHz": 577, "VASP's_error_percent": {"HSE06": -2, "r²SCAN": -1, "PBEsol": 0}}, "VASP's_error_in_b_in_HSE06_percent": 3}}, "²⁹Si": {"I": "1/2", "γ/2π_MHz/T": -8.465, "natural_abundance_percent": 4.6832, "tests_on_radicals": {"with s-like spin": {"all_electron_a_in_HSE06_MHz": -416, "VASP's_error_percent": {"HSE06": 1, "r²SCAN": -5, "PBEsol": 2}}, "with pure p spin": {"all_electron_a_in_HSE06_MHz": -145, "VASP's_error_percent": {"HSE06": 3, "r²SCAN": -15, "PBEsol": 8}}, "VASP's_error_in_b_in_HSE06_percent": -1}}}, "about_the_shells": "No symmetry was imposed on the runs. The approximate point group has those of the crystal's operations that keep the nearby atoms within 0.07 Å (0.2 Å in a flexible network, if its bonds match), and the main spins and their couplings within 15%, in HSE06 or on a mesh if one was run. Spins and tensors are averaged over it, since the supercell and its k-point often have less symmetry than the defect. Where they split like nuclei by more than that, the group found is too low. A shell is the nuclei of one element that lie about as far from the defect's middle and whose principal values match within about 5% of the largest, by symmetry or by chance. Its values are their mean, and its place, neighbours and axis are those of one of them. Only the defect's own atoms, those with the most spin and the most strongly coupled are given, and none that lies nearly as close to the defect's image in the next cell. The values are for one frozen structure, whose spin can be gathered on fewer atoms than ESR finds. A real centre that hops or tunnels between like distortions shows their average, and one on another of the host's sites may differ.", "approximate_point_group": "Cs", "shells": [{"nucleus": "⁷³Ge", "count": 1, "role": "the defect's own and the one with the most spin in HSE06", "place_Å": "-0.71 -0.76 -0.71", "neighbours": "3 Si at 2.38 to 2.39 Å and 1 Zn at 2.53 Å", "spin_on_each_atom": {"HSE06": 0.295, "DD-PBE0": 0.248, "r²SCAN": 0.252, "PBEsol": 0.199, "PBEsol on the mesh": 0.17}, "spin_in_its_sphere_in_HSE06": {"s": 0.014, "p": 0.167, "d": 0.003}, "isotropic_a_MHz": {"HSE06": -17.9, "DD-PBE0": -14.7, "r²SCAN": -15.7, "PBEsol": -13.8, "PBEsol on the mesh": -9.94}, "axial_b_MHz": {"HSE06": -8.45, "DD-PBE0": -6.94, "r²SCAN": -7.22, "PBEsol": -5.35, "PBEsol on the mesh": -4.4}, "principal_values_in_HSE06_MHz": [-34.8, -9.9, -9.11], "axis_of_b_in_HSE06": "0.58 0.58 0.58"}, {"nucleus": "⁶⁷Zn", "count": 1, "role": "the defect's own", "caution": "Some of these results are doubtful; see the notes after them.", "place_Å": "0.71 0.76 0.71", "from_the_nearest_atom_with_the_most_spin_Å": 2.53, "neighbours": "3 Si at 2.36 to 2.48 Å and 1 Ge at 2.53 Å", "spin_on_each_atom": {"HSE06": 0.249, "DD-PBE0": 0.214, "r²SCAN": 0.211, "PBEsol": 0.177, "PBEsol on the mesh": 0.19}, "spin_in_its_sphere_in_HSE06": {"s": -0.004, "p": 0.114, "d": 0.017}, "isotropic_a_MHz": {"HSE06": -17.7, "DD-PBE0": -10.9, "r²SCAN": -13.0, "PBEsol": -2.74, "PBEsol on the mesh": -4.17}, "axial_b_MHz": {"HSE06": -4.75, "DD-PBE0": -4.08, "r²SCAN": -4.13, "PBEsol": -3.31, "PBEsol on the mesh": -1.02}, "principal_values_in_HSE06_MHz": [-27.2, -13.4, -12.5], "axis_of_b_in_HSE06": "0.71 0.00 -0.71", "quadrupole_coupling_eQVzz/h_MHz": {"HSE06": -27.6, "DD-PBE0": -24.5, "r²SCAN": -24.5, "PBEsol": -21.2, "PBEsol on the mesh": -12.9}, "η_in_HSE06": 0.36, "notes_on_the_results": {"caution": ["Between the one k-point and the mesh, PBEsol differs by over a third in this shell's largest hyperfine coupling and quadrupole coupling, so every method is rough there."]}}, {"nucleus": "²⁹Si", "count": 1, "place_Å": "2.09 -0.77 2.09", "from_the_nearest_atom_with_the_most_spin_Å": 3.97, "neighbours": "3 Si at 2.34 to 2.35 Å and 1 Zn at 2.48 Å", "spin_on_each_atom": {"HSE06": 0.282, "DD-PBE0": 0.234, "r²SCAN": 0.234, "PBEsol": 0.188, "PBEsol on the mesh": 0.157}, "spin_in_its_sphere_in_HSE06": {"s": 0.012, "p": 0.115, "d": 0.003}, "isotropic_a_MHz": {"HSE06": -44.2, "DD-PBE0": -35.5, "r²SCAN": -44.2, "PBEsol": -31.8, "PBEsol on the mesh": -24.2}, "axial_b_MHz": {"HSE06": -18.3, "DD-PBE0": -14.9, "r²SCAN": -14.9, "PBEsol": -11.5, "PBEsol on the mesh": -9.21}, "principal_values_in_HSE06_MHz": [-80.8, -26.5, -25.3], "axis_of_b_in_HSE06": "-0.58 0.58 -0.58"}, {"nucleus": "²⁹Si", "count": 2, "caution": "Some of these results are doubtful; see the notes after them.", "place_Å": "-0.74 1.99 2.11", "from_the_nearest_atom_with_the_most_spin_Å": 3.94, "neighbours": "3 Si at 2.32 to 2.35 Å and 1 Zn at 2.36 Å", "spin_on_each_atom": {"HSE06": 0.083, "DD-PBE0": 0.075, "r²SCAN": 0.073, "PBEsol": 0.066, "PBEsol on the mesh": 0.098}, "spin_in_its_sphere_in_HSE06": {"s": 0.003, "p": 0.033, "d": 0.004}, "isotropic_a_MHz": {"HSE06": -9.81, "DD-PBE0": -7.56, "r²SCAN": -11.1, "PBEsol": -7.26, "PBEsol on the mesh": -13.3}, "axial_b_MHz": {"HSE06": -5.06, "DD-PBE0": -4.26, "r²SCAN": -4.22, "PBEsol": -3.36, "PBEsol on the mesh": -5.5}, "principal_values_in_HSE06_MHz": [-19.9, -4.95, -4.55], "axis_of_b_in_HSE06": "-0.47 0.76 0.46", "notes_on_the_results": {"caution": ["Between the one k-point and the mesh, PBEsol differs by over a third in this shell's largest hyperfine coupling, so every method is rough there."]}}, {"nucleus": "²⁹Si", "count": 1, "place_Å": "4.77 -0.71 4.77", "from_the_nearest_atom_with_the_most_spin_Å": 7.76, "neighbours": "4 Si at 2.36 to 2.37 Å", "spin_on_each_atom": {"HSE06": 0.036, "DD-PBE0": 0.034, "r²SCAN": 0.035, "PBEsol": 0.032, "PBEsol on the mesh": 0.025}, "spin_in_its_sphere_in_HSE06": {"s": 0.002, "p": 0.016, "d": 0.001}, "isotropic_a_MHz": {"HSE06": -6.68, "DD-PBE0": -5.71, "r²SCAN": -8.16, "PBEsol": -5.58, "PBEsol on the mesh": -4.89}, "axial_b_MHz": {"HSE06": -2.6, "DD-PBE0": -2.4, "r²SCAN": -2.4, "PBEsol": -2.08, "PBEsol on the mesh": -1.66}, "principal_values_in_HSE06_MHz": [-11.9, -4.11, -4.05], "axis_of_b_in_HSE06": "0.61 -0.50 0.61"}, {"nucleus": "²⁹Si", "count": 3, "place_Å": "-3.41 -0.71 -3.41", "from_the_nearest_atom_with_the_most_spin_Å": 3.81, "neighbours": "4 Si at 2.36 Å", "spin_on_each_atom": {"HSE06": 0.034, "DD-PBE0": 0.033, "r²SCAN": 0.033, "PBEsol": 0.031, "PBEsol on the mesh": 0.026}, "spin_in_its_sphere_in_HSE06": {"s": 0.002, "p": 0.014, "d": 0.001}, "isotropic_a_MHz": {"HSE06": -6.67, "DD-PBE0": -5.77, "r²SCAN": -8.05, "PBEsol": -5.48, "PBEsol on the mesh": -4.78}, "axial_b_MHz": {"HSE06": -2.45, "DD-PBE0": -2.3, "r²SCAN": -2.32, "PBEsol": -2.01, "PBEsol on the mesh": -1.64}, "principal_values_in_HSE06_MHz": [-11.6, -4.32, -4.13], "axis_of_b_in_HSE06": "0.61 0.50 0.61"}, {"nucleus": "²⁹Si", "count": 2, "place_Å": "4.77 -3.44 2.04", "from_the_nearest_atom_with_the_most_spin_Å": 6.7, "neighbours": "4 Si at 2.36 Å", "spin_on_each_atom": {"HSE06": 0.032, "DD-PBE0": 0.03, "r²SCAN": 0.03, "PBEsol": 0.027, "PBEsol on the mesh": 0.023}, "spin_in_its_sphere_in_HSE06": {"s": 0.002, "p": 0.014, "d": 0.001}, "isotropic_a_MHz": {"HSE06": -5.83, "DD-PBE0": -4.97, "r²SCAN": -7.12, "PBEsol": -4.9, "PBEsol on the mesh": -3.95}, "axial_b_MHz": {"HSE06": -2.4, "DD-PBE0": -2.21, "r²SCAN": -2.21, "PBEsol": -1.91, "PBEsol on the mesh": -1.52}, "principal_values_in_HSE06_MHz": [-10.6, -3.54, -3.32], "axis_of_b_in_HSE06": "-0.60 0.62 -0.50"}, {"nucleus": "²⁹Si", "count": 2, "place_Å": "3.41 3.37 0.66", "from_the_nearest_atom_with_the_most_spin_Å": 6.0, "neighbours": "4 Si at 2.35 to 2.36 Å", "spin_on_each_atom": {"HSE06": 0.03, "DD-PBE0": 0.03, "r²SCAN": 0.03, "PBEsol": 0.029, "PBEsol on the mesh": 0.028}, "spin_in_its_sphere_in_HSE06": {"s": 0.001, "p": 0.012, "d": 0.002}, "isotropic_a_MHz": {"HSE06": -3.92, "DD-PBE0": -3.45, "r²SCAN": -5.5, "PBEsol": -3.56, "PBEsol on the mesh": -3.29}, "axial_b_MHz": {"HSE06": -1.98, "DD-PBE0": -1.9, "r²SCAN": -1.91, "PBEsol": -1.74, "PBEsol on the mesh": -1.33}, "principal_values_in_HSE06_MHz": [-7.87, -2.2, -1.67], "axis_of_b_in_HSE06": "0.58 0.68 0.45"}], "agreement_between_methods": {"about": "Each is against HSE06. The overlap is 1 − Σ|s − s′|/Σ(|s| + |s′|) over all atoms, and is 1 where their spins are the same. The counts and the mean are over the shells above that have a principal value of 5 MHz or more in HSE06, and the mean is of the changes' sizes, in the principal value whose axis lies nearest to that of HSE06's largest.", "DD-PBE0": {"overlap_of_the_atoms'_spins": 0.92, "shells_with_the_same_sign_of_a": "8 of 8", "same_strongest_shell": true, "mean_change_in_the_largest_principal_value_percent": 16}, "r²SCAN": {"overlap_of_the_atoms'_spins": 0.91, "shells_with_the_same_sign_of_a": "8 of 8", "same_strongest_shell": true, "mean_change_in_the_largest_principal_value_percent": 11}, "PBEsol": {"overlap_of_the_atoms'_spins": 0.84, "shells_with_the_same_sign_of_a": "8 of 8", "same_strongest_shell": true, "mean_change_in_the_largest_principal_value_percent": 28}}, "host_crystal": {"space_group": "Fd-3m", "primitive_cell_Å": ["0.0000 2.7221 -2.7221", "-2.7221 -2.7221 0.0000", "0.0000 2.7221 2.7221"], "supercell_matrix": [[-3, -6, -3], [-3, 0, 3], [-3, 0, -3]], "nearest_image_Å": 16.3}, "run_times": ["a rough start in PBEsol or PBEsol+U, an HSE06 relaxation, and the couplings in HSE06 and then in the three other methods, and in PBEsol on a mesh, in VASP (216 atoms): 6,192 s on 32 vCPUs (AMD EPYC).", "a rough start in PBEsol or PBEsol+U and an HSE06 relaxation of the other state, in VASP (216 atoms): 3,001 s on 32 vCPUs (Intel Xeon)."]}